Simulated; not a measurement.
{"formula": "Tm2H2BrCl3", "space_group": "P3m1", "property": "effective masses", "method": {"name": "r²SCAN+rVV10 without spin–orbit coupling or phonons, as the bare bands' conductivity masses, averaged over each edge's carriers at 300 K", "program": "Our DFT code and BoltzTraP2 26.3.1", "known_error": "We have no test with 4f electrons in the core, and in our tests against HSE06 with spin–orbit coupling, r²SCAN's mean masses were 8% off for the electrons of 12 semiconductors and 13% off for the holes of nine, which were mostly too light."}, "notes": ["A carrier's mass is the harmonic mean over directions.", "The distance to the next band is the least at one k-point, among the states within 0.1 eV of the edge.", "Real 4f levels, which are left out, can lie within the gap, and then take the place of a band edge.", "Coordinates of k are in the reciprocal axes of the conventional cell.", "The remaining notes are on the crystal's structure and ground state.", "Tm is calculated as trivalent, with its 4f electrons held in the core, so their moment and levels are left out. Its PAW file is pslibrary's, regenerated with an added f projector that was set by agreement with VASP.", "Tm's empty 4f level may really lie below the conduction band, and narrow the gap.", "The gap in r²SCAN+rVV10 is usually too narrow, unless a real 4f level lies inside it."], "structure": {"cell": {"a": 3.668, "c": 13.185}, "sites": [["Tm", "1a", 0, 0, 0], ["Tm", "1a", 0, 0, 0.4877], ["H", "1b", "1/3", "2/3", 0.4878], ["H", "1c", "2/3", "1/3", 0.9985], ["Br", "1b", "1/3", "2/3", 0.8546], ["Cl", "1b", "1/3", "2/3", 0.1303], ["Cl", "1c", "2/3", "1/3", 0.3568], ["Cl", "1c", "2/3", "1/3", 0.6188]], "relaxed_in": "r²SCAN+rVV10", "starting_structure": "a calculated one from the Open Quantum Materials Database"}, "values": {"electron_mass_mₑ": 0.97, "electron_masses_by_direction_mₑ": {"in the ab plane": 0.68, "along c": 7.1}, "electron_density_of_states_mass_mₑ": 1.5, "effective_density_of_conduction_states_at_300_K_per_cm3": 4.5e+19, "conduction_bottom_at": "Γ", "distance_to_the_next_conduction_band_eV": 0.11, "hole_mass_mₑ": 2.2, "hole_masses_by_direction_mₑ": {"in the ab plane": 2.0, "along c": 2.5}, "hole_density_of_states_mass_mₑ": 3.8, "effective_density_of_valence_states_at_300_K_per_cm3": 1.8e+20, "valence_top_at": "near k = (0.05, 0.01, 0.06)", "distance_to_the_next_valence_band_eV": 0.3}, "ground_state": {"method": "r²SCAN+rVV10", "program": "our DFT code", "energy_above_hull_meV_per_atom": 2, "magnetic_order_without_4f_moments": "none"}, "run_times": {"this_property": ["Our DFT code, r²SCAN+rVV10 single point with band energies, 3 runs (8 atoms, 72 k-points): from 9 s (bands at 1 k-point) to 24 s (bands at 54 k-points) on 4 vCPUs (Intel Xeon), summing to 50 s.", "Our DFT code, r²SCAN+rVV10 single point with band energies, 3 runs (8 atoms, 72 k-points): from 10 s (bands at 160 k-points) to 13 s (bands at 320 k-points) on 16 vCPUs (Intel Xeon), summing to 33 s.", "BoltzTraP2, band interpolation and Boltzmann transport (8 atoms, 8 bands, 304 irreducible k-points): 5 s on 4 vCPUs (AMD EPYC).", "Together these used 12 vCPU-minutes."]}}